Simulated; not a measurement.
{"title": "The residual resistivity of Ni2Si (δ phase) with Si on sites of Ni, 6.2 for each 100 of all its sites, which is 9% of its Ni sites", "composition, at.%": {"Si": 39.6, "Ni": 60.4}, "the perfect crystal": "Ni2Si (δ phase), Pnma (62)", "series": ["The residual resistivity of Ni2Si (δ phase) with Si on sites of Ni", "The residual resistivity of Ni2Si (δ phase) with defects, about 6 for each 100 of all the crystal's sites", "The residual resistivity of silicides with Si on sites of the other element, about 6 for each 100 of all the crystal's sites"], "method": "The Kubo–Greenwood formula, summed by our own script on the levels and velocities of plane-wave PAW DFT in VASP 6.6.1, in r²SCAN, PBEsol and LDA, all on structures that PBEsol relaxed at 400 eV on 2×2×2 k-points. Each method has one self-consistent run on each cell, on 8 other inequivalent k-points, at 400 eV, with a Gaussian smearing of 0.1 eV and the PBE PAW datasets Si and Ni. These cells have no spin, since PBEsol, begun with parallel moments, had kept none over 0.15 μB by the end of its relaxation, though its iterations can lose weak ones. A periodic cell conducts perfectly by itself, so each one's conductivity, as a mean over directions, was summed with an added scattering rate η of 0.1 to 0.5 eV (a Lorentzian's half width), and fitted to 1/(ρ + aη) + cη. The result is the cells' mean ρ, and the extrapolation is our own. The atoms are at rest, so it leaves out phonons, as well as grain boundaries, surfaces, spin–orbit coupling and localisation beyond the cell.", "structures found by": "Three supercells of different shapes each had 64 Si and 128 Ni sites. In each, 12 random Ni atoms were replaced by Si. Each cell was shaken and relaxed on the learned potential PET-MAD, and PBEsol then relaxed its atoms and its cell. The disorder is frozen in, and wasn't annealed. We didn't calculate whether the crystal would hold so much, or would hold it in this form, so a real film may instead have other defects, clusters or a second phase.", "our tests": "We compared about 680 of our results with about 3 defects for each 100 sites, in PBEsol, with the dilute limit by another method and program, which they needn't match exactly. In hosts with ample carriers, about 530 defects with no spin gave a median of 0.99 times that limit, with four fifths between 0.78 and 1.22 times, and all between 0.3 and 2.5. Another 70 weak scatterers, whose limit is under 5 µΩ·cm, gave 0.8 to 2.3 times, and 34 that were run with spin 0.2 to 1.9. In semimetals and other hosts with few carriers, 46 gave 0.1 to 3.3 times. That leaves out the cases that we call unresolved and ten whose guests lay in another place, and no larger amount was compared. The functionals share these errors, so their spread is no bound on them.", "lab check": "This method narrowly passed its lab check on crystals. r²SCAN (or PBEsol, for three with moments) was off by a factor of 1.32 on average, where our limit for passing is 1.35, against the measured residual resistivities of 21 crystals with 2 to 26% of vacancies or solutes. It gave 0.6 to 1.3 times the measured value, but 3.5 times for one nitride whose perfect crystal is unstable. It put in the right order all ten pairs that differ only in amount, and whose measured values differ by over 20%. None had interstitials or exchanged atoms, and none was of NiAl, TiN, Ru, Mo, Rh or Ir.", "results": {"r²SCAN": {"the residual resistivity, in µΩ·cm": 72.6, "the same from each cell alone, µΩ·cm": [70.2, 75.7, 71.8], "the same from η of 0.2 to 0.6 eV, µΩ·cm": 76.0, "the same for the perfect crystal, which should give zero, µΩ·cm": 4.4, "states at the Fermi level, per eV and atom": 0.38, "the perfect crystal's states there": 0.46}, "PBEsol": {"the residual resistivity, in µΩ·cm": 72.4, "the same from each cell alone, µΩ·cm": [70.2, 75.3, 71.7], "the same from η of 0.2 to 0.6 eV, µΩ·cm": 75.7, "the same for the perfect crystal, which should give zero, µΩ·cm": 4.8, "states at the Fermi level, per eV and atom": 0.4, "the perfect crystal's states there": 0.49}, "LDA": {"the residual resistivity, in µΩ·cm": 71.2, "the same from each cell alone, µΩ·cm": [68.9, 74.2, 70.4], "the same from η of 0.2 to 0.6 eV, µΩ·cm": 74.5, "the same for the perfect crystal, which should give zero, µΩ·cm": 4.8, "states at the Fermi level, per eV and atom": 0.4, "the perfect crystal's states there": 0.49}}, "the methods' range, as % of their mean": 2, "the resistivity over the number of defects for each 100 of all the sites, µΩ·cm": {"r²SCAN": 12, "PBEsol": 12, "LDA": 11}, "each element's rough share of the states at the Fermi level within the atoms' spheres, in r²SCAN, %": {"Si": 10, "Ni": 90}, "the relaxed cells, in PBEsol": {"density, g/cm³": 7.14, "the perfect crystal's density, g/cm³": 7.61, "swelling over the perfect crystal with as many sites, % by volume (unsure by 0.5 points or more)": 2.4, "the largest principal strain of any cell against the perfect crystal, at equal volumes, % (unsure by up to 2 points)": 2.9, "rms move of the atoms from their sites, Å": 0.22, "shortest and typical distance from an atom of the first element to the nearest of the second, Å": {"Si–Si": [2.37, 2.56], "Si–Ni": [2.2, 2.28], "Ni–Ni": [2.38, 2.5]}}, "the first cell": {"vectors, Å": [[-9.636, -3.689, -7.153], [-9.708, 3.641, 7.283], [0.072, 11.202, -7.327]], "atoms, Å": [["Si", -10.49, 1.01, 0.91], ["Si", -3.87, 10.32, -8.18], ["Si", -13.0, 12.04, -4.47], ["Si", -11.18, 2.72, 4.43], ["Si", -10.8, 4.6, 1.01], ["Si", -3.94, 2.69, -1.0], ["Si", -12.99, 4.6, 2.82], ["Si", -1.52, 2.9, -2.8], ["Si", -10.42, 8.36, -6.28], ["Si", -13.42, 10.17, -0.97], ["Si", -13.1, 8.25, -4.44], ["Si", -11.05, 10.15, -2.82], ["Si", -15.25, 4.58, 1.05], ["Si", -8.93, 2.91, -0.74], ["Si", -8.41, 0.97, -4.45], ["Si", -6.2, 2.86, -2.68], ["Si", -7.55, 0.97, -1.83], ["Si", -7.86, 1.1, -6.86], ["Si", -5.83, 0.93, 1.06], ["Si", -8.81, 13.9, -0.87], ["Si", -8.17, 12.1, -4.49], ["Si", -6.57, 2.78, 4.66], ["Si", -5.73, 4.72, -6.37], ["Si", -8.85, 6.4, -0.64], ["Si", -7.91, 4.62, -4.68], ["Si", -6.34, 6.33, -2.63], ["Si", -8.9, 6.38, -3.13], ["Si", -5.51, 4.52, 1.11], ["Si", -8.77, -0.9, -7.99], ["Si", -8.19, 4.63, 3.16], ["Si", -15.85, 2.82, -2.63], ["Si", -7.85, 4.59, 0.71], ["Si", -5.64, 8.38, -6.63], ["Si", -8.7, 10.13, -0.93], ["Si", -8.18, 8.42, -4.54], ["Si", -6.43, 10.25, -2.68], ["Si", -5.6, 8.41, -4.08], ["Si", -15.35, 4.54, -6.38], ["Si", -8.66, 3.0, -8.3], ["Si", -8.24, 8.11, 2.76], ["Si", -15.88, 6.48, -2.49], ["Si", -16.66, 6.45, -5.23], ["Si", -15.45, 8.49, -6.32], ["Si", -8.42, 6.59, -8.23], ["Si", -17.94, 8.45, -4.4], ["Si", -6.16, 6.57, -10.04], ["Si", -10.62, -2.86, -6.48], ["Si", -13.19, 10.21, -7.74], ["Si", -3.4, 11.92, -4.52], ["Si", -10.99, -0.99, -2.41], ["Si", -11.84, -1.0, -5.25], ["Si", -13.78, -0.96, -2.79], ["Si", -10.44, 8.15, 0.79], ["Si", -3.87, 6.7, -1.16], ["Si", -3.39, 4.7, -4.53], ["Si", -10.8, 2.93, -9.85], ["Si", -1.99, 6.5, -5.45], ["Si", -10.43, 1.05, -6.33], ["Si", -13.66, 2.57, -0.72], ["Si", -12.99, 1.04, -4.36], ["Si", -10.99, 2.74, -2.89], ["Si", -12.75, 1.11, -7.1], ["Si", -10.54, 12.14, 0.63], ["Si", -13.81, 6.62, -8.13], ["Si", -3.2, 8.45, -4.65], ["Si", -11.15, 6.57, -10.31], ["Si", -11.39, 6.54, -7.77], ["Si", -10.46, 4.7, -6.41], ["Si", -13.6, 6.52, -0.72], ["Si", -13.13, 4.64, -4.71], ["Si", -11.31, 6.41, -2.92], ["Si", -12.42, 4.52, -1.84], ["Si", -15.73, 0.92, 1.03], ["Si", -8.68, 10.15, -8.04], ["Si", -8.21, 8.49, -11.7], ["Si", -6.22, -0.95, -2.75], ["Ni", -9.89, 11.99, -1.62], ["Ni", -14.28, 2.62, 1.59], ["Ni", -12.27, 12.01, -2.22], ["Ni", -11.83, 2.72, 2.13], ["Ni", -10.49, 12.02, -4.09], ["Ni", -3.93, -0.92, -3.21], ["Ni", -12.73, 0.93, 0.56], ["Ni", -1.58, 10.27, -7.9], ["Ni", -9.97, 4.57, 5.72], ["Ni", -4.5, 2.9, -5.73], ["Ni", -2.71, 0.98, -2.08], ["Ni", -11.8, 6.51, 2.13], ["Ni", -10.58, 4.62, 3.31], ["Ni", -3.92, 2.85, -3.28], ["Ni", -13.01, 4.55, 0.41], ["Ni", -1.67, 2.9, -0.33], ["Ni", -9.95, 8.24, -1.52], ["Ni", -14.26, 10.35, -5.73], ["Ni", -12.31, 8.31, -2.17], ["Ni", -11.82, 10.08, -5.13], ["Ni", -10.45, 8.25, -3.99], ["Ni", -13.63, 10.15, -3.28], ["Ni", -12.78, 8.23, -6.78], ["Ni", -11.15, 10.16, -0.39], ["Ni", -5.28, 0.9, -1.48], ["Ni", -9.19, 2.83, -5.84], ["Ni", -6.89, 2.61, -5.03], ["Ni", -5.51, 0.92, -3.94], ["Ni", -8.57, 2.8, -3.13], ["Ni", -6.3, 2.83, -0.21], ["Ni", -14.71, 8.66, -8.55], ["Ni", -9.36, 2.95, 1.57], ["Ni", -7.51, 12.08, -2.04], ["Ni", -7.0, 2.78, 2.25], ["Ni", -5.69, 12.13, -3.85], ["Ni", -8.89, 2.7, 4.09], ["Ni", -8.11, 1.0, 0.39], ["Ni", -16.28, 10.26, -7.48], ["Ni", -4.99, 4.63, -1.48], ["Ni", -9.15, 6.53, -5.47], ["Ni", -7.61, 4.61, -1.63], ["Ni", -6.67, 6.69, -5.17], ["Ni", -5.66, 4.65, -4.01], ["Ni", -8.05, 4.77, -6.99], ["Ni", -6.36, 6.38, -0.33], ["Ni", -14.73, 0.61, -1.13], ["Ni", -9.3, 6.25, 1.64], ["Ni", -17.11, 1.06, -1.82], ["Ni", -6.83, 6.31, 2.15], ["Ni", -15.2, 0.87, -3.63], ["Ni", -8.96, 6.49, 4.16], ["Ni", -16.13, 2.84, -0.24], ["Ni", -5.23, 8.43, -1.74], ["Ni", -9.28, 10.32, -5.7], ["Ni", -7.64, 8.14, -2.16], ["Ni", -6.85, 10.21, -5.08], ["Ni", -8.75, 10.21, -3.25], ["Ni", -8.02, 8.33, -6.86], ["Ni", -6.43, 10.22, -0.31], ["Ni", -14.69, 4.56, -1.47], ["Ni", -9.39, 10.17, 1.49], ["Ni", -17.16, 4.62, -1.87], ["Ni", -15.5, 4.74, -3.97], ["Ni", -18.23, 6.42, -3.32], ["Ni", -8.08, 8.29, 0.39], ["Ni", -6.35, 2.8, -7.5], ["Ni", -14.71, 8.31, -1.53], ["Ni", -9.34, 6.58, -12.94], ["Ni", -7.45, 4.75, -9.45], ["Ni", -16.66, 10.24, -4.98], ["Ni", -15.43, 8.22, -4.01], ["Ni", -8.85, 6.67, -10.48], ["Ni", -17.78, 8.32, -6.76], ["Ni", -6.22, 6.51, -7.69], ["Ni", -9.96, 8.21, -8.68], ["Ni", -4.49, 2.69, 2.11], ["Ni", -12.37, 8.38, -9.35], ["Ni", -10.62, 8.56, -11.3], ["Ni", -3.4, 1.01, 0.43], ["Ni", -10.96, 10.25, -7.48], ["Ni", -9.89, 0.99, -8.69], ["Ni", -4.28, 6.55, -5.89], ["Ni", -2.64, 4.92, -2.29], ["Ni", -10.59, 8.48, 3.16], ["Ni", -4.2, 6.66, -3.42], ["Ni", -12.76, 8.31, 0.38], ["Ni", -11.17, 2.87, -7.6], ["Ni", -9.85, 0.95, -1.55], ["Ni", -13.98, 2.72, -5.92], ["Ni", -12.4, 0.88, -2.05], ["Ni", -11.68, 2.82, -5.12], ["Ni", -10.71, 0.67, -3.99], ["Ni", -13.52, 2.96, -3.21], ["Ni", -11.25, 2.83, -0.43], ["Ni", -9.95, 4.95, -8.75], ["Ni", -4.53, 10.2, -5.82], ["Ni", -12.29, 4.71, -9.47], ["Ni", -2.11, 10.29, -5.45], ["Ni", -10.52, 4.6, -11.36], ["Ni", -4.14, 10.15, -3.31], ["Ni", -3.16, 8.44, -7.04], ["Ni", -10.14, 4.7, -1.81], ["Ni", -14.34, 6.52, -5.61], ["Ni", -11.73, 6.43, -5.33], ["Ni", -10.16, 4.64, -4.2], ["Ni", -13.61, 6.31, -3.15], ["Ni", -12.91, 4.82, -7.0], ["Ni", -11.26, 6.35, -0.37], ["Ni", -4.96, 8.4, -8.89], ["Ni", -9.54, -0.95, -5.58], ["Ni", -7.42, 8.46, -9.37], ["Ni", -7.04, -0.79, -5.05], ["Ni", -15.29, 12.07, -4.03], ["Ni", -8.69, -0.81, -3.09], ["Ni", -17.95, 0.93, 0.55], ["Ni", -6.37, 10.27, -7.63]]}, "run_times": ["relaxations with the learned potential PET-MAD, and not DFT, 4 runs (192 atoms): 84 to 111 s each on 4 vCPUs (AMD EPYC).", "PBEsol test for moments, in VASP, 4 runs (192 atoms): 986 to 1,668 s each on 32 vCPUs (AMD EPYC, Intel Xeon).", "PBEsol relaxation, in VASP, 5 runs (192 atoms): 520 to 3,006 s each on 32 vCPUs (AMD EPYC, Intel Xeon).", "r²SCAN single point with optical matrix elements, in VASP, 6 runs (192 atoms): 2,034 to 3,201 s each on 32 vCPUs (AMD EPYC, Intel Xeon).", "PBEsol single point with optical matrix elements, in VASP, 6 runs (192 atoms): 1,201 to 2,583 s each on 32 vCPUs (AMD EPYC).", "LDA single point with optical matrix elements, in VASP, 6 runs (192 atoms): 1,294 to 2,416 s each on 32 vCPUs (AMD EPYC, Intel Xeon)."]}